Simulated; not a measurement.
{"formula": "U2TiS5", "space_group": "Pnma", "property": "phonon spectrum", "method": {"name": "harmonic phonons by finite displacements in r²SCAN", "program": "Our DFT code for the forces and phonopy 4.13 for the interpolation, with our own scripts for the force constants and sums", "known_error": "In our tests of r²SCAN, 11 of 136 crystals with a measured structure had an imaginary mode, and in 7 crystals whose lowest mode was at 20i to 73i cm⁻¹, VASP's lay within 9 cm⁻¹ of it."}, "notes": ["The force constants are from frozen waves at 8 distinct wavevectors, on a superlattice that is at least 14 Å across. The softest waves were calculated again with more k-points.", "The electrons are smeared by 0.15 eV, which weakens any anomaly that comes from the Fermi surface.", "The zone's boundary is listed only where a wave doubles the cell.", "r²SCAN can invent an imaginary mode in a magnetic metal: in our test it gave a stable ferromagnet (hcp Co) a large one, in two programs.", "The k-points can move a metal's low modes far: in our tests a denser mesh raised one by half in one metal, and made a large imaginary one real in another.", "The dispersion's lines are in the reciprocal axes of the conventional cell, and run from Γ up to the wave that doubles the primitive cell. A point with * is interpolated, which is least sure for the lowest branches, and can make a real mode imaginary. Only the lowest and the highest modes are listed, and … stands for the rest.", "A negative frequency is an imaginary one.", "Wavevectors q are in the reciprocal axes of the conventional cell.", "The vibrations are calculated without spin–orbit coupling, which can shift them with such heavy atoms.", "The remaining notes are on the crystal's structure and ground state.", "A partly filled 5f shell has several states in r²SCAN, and a calculation can end in one that is up to 0.1 eV per atom above the lowest, with another gap and another ranking of the magnetic orders.", "The ground state's moments on uranium are the spins alone, without the orbital moments that spin–orbit coupling brings. The real moments on uranium, and their order, may be quite different, or they may vanish.", "r²SCAN puts the filled 5f levels of uranium too high and the empty ones too low, which can close a gap, and then makes its magnetic order unreliable.", "Without a U, r²SCAN can turn an insulating sulfide or selenide with moments into a metal, as r²SCAN did GaV₄S₈ in our tests, though most such metals had no gap in HSE06 either.", "r²SCAN can give a metal moments that are too large, or that the real one lacks, and can choose the wrong order."], "caution": "Some of these results are doubtful; see the notes after them.", "structure": {"cell": {"a": 11.1, "b": 7.967, "c": 7.162}, "sites": [["U", "8d", 0.1713, 0.0003, 0.0625], ["Ti", "4c", 0.4947, 0.25, 0.0783], ["S", "4c", 0.2074, 0.25, 0.3481], ["S", "4c", 0.3114, 0.25, 0.8641], ["S", "4c", 0.4951, 0.25, 0.4405], ["S", "8d", 0.0721, 0.0319, 0.679]], "relaxed_in": "r²SCAN", "starting_structure": "a calculated one from the Materials Project"}, "values": {"has_imaginary_modes": null, "highest_frequency_cm-1": 345, "optical_frequencies_at_gamma_cm-1": [-13, 39, 39, 41, 57, 59, 63, 66, 67, 71, 76, 77, 81, 82, 83, 88, 93, 99, 100, 100, 103, 108, 111, 111, 122, 132, 137, 139, 150, 153, 153, 158, 158, 160, 163, 164, 172, 172, 178, 196, 198, 199, 200, 205, 206, 206, 208, 211, 216, 217, 222, 223, 224, 225, 235, 235, 239, 240, 242, 246, 249, 253, 255, 258, 259, 260, 260, 262, 264, 269, 273, 277, 277, 281, 286, 288, 289, 291, 293, 296, 301, 305, 309, 310, 315, 316, 317, 320, 324, 335, 343, 344, 344], "frequencies_at_zone_boundary_cm-1": {"q = (1/2, 0, 0)": [26, 26, 30, 30, 51, 51, 51, 51, 59, 59, 65, 65, 71, 71, 75, 75, 80, 80, 92, 92, 99, 99, 105, 105, 107, 107, 117, 117, 132, 132, 148, 148, 153, 153, 155, 155, 160, 160, 170, 170, 175, 175, 194, 194, 200, 200, 202, 202, 207, 207, 214, 214, 224, 224, 226, 226, 229, 229, 237, 237, 239, 239, 246, 246, 253, 253, 258, 258, 260, 260, 265, 265, 272, 272, 276, 276, 285, 285, 288, 288, 293, 293, 297, 297, 308, 308, 314, 314, 316, 316, 322, 322, 341, 341, 344, 344], "q = (0, 0, 1/2)": [27, 27, 30, 30, 52, 52, 61, 61, 61, 61, 70, 70, 77, 77, 79, 79, 83, 83, 93, 93, 99, 99, 109, 109, 113, 113, 117, 117, 135, 135, 143, 143, 149, 149, 160, 160, 162, 162, 169, 169, 173, 173, 183, 183, 187, 187, 203, 203, 207, 207, 214, 214, 220, 220, 228, 228, 229, 229, 232, 232, 236, 236, 246, 246, 248, 248, 256, 256, 263, 263, 271, 271, 274, 274, 283, 283, 287, 287, 296, 296, 296, 296, 300, 300, 303, 303, 314, 314, 315, 315, 320, 320, 336, 336, 345, 345], "q = (0, 1/2, 0)": [36, 36, 48, 48, 52, 52, 52, 52, 58, 58, 76, 76, 83, 83, 84, 84, 85, 85, 87, 87, 92, 92, 100, 100, 115, 115, 126, 126, 133, 133, 139, 139, 153, 153, 153, 153, 160, 160, 164, 164, 178, 178, 189, 189, 210, 210, 210, 210, 213, 213, 214, 214, 226, 226, 230, 230, 238, 238, 239, 239, 240, 240, 245, 245, 246, 246, 254, 254, 263, 263, 265, 265, 267, 267, 269, 269, 274, 274, 278, 278, 289, 289, 291, 291, 309, 309, 314, 314, 328, 328, 330, 330, 339, 339, 343, 343], "q = (0, 1/2, 1/2)": [39, 39, 39, 39, 53, 53, 54, 54, 61, 61, 65, 65, 81, 81, 85, 85, 89, 89, 89, 89, 96, 96, 99, 99, 126, 126, 127, 127, 141, 141, 144, 144, 148, 148, 153, 153, 162, 162, 162, 162, 180, 180, 182, 182, 192, 192, 194, 194, 219, 219, 219, 219, 225, 225, 228, 228, 233, 233, 233, 233, 239, 239, 245, 245, 248, 248, 251, 251, 261, 261, 268, 268, 273, 273, 273, 273, 280, 280, 281, 281, 286, 286, 294, 294, 311, 311, 314, 314, 325, 325, 330, 330, 339, 339, 344, 344], "q = (1/2, 0, 1/2)": [40, 40, 44, 44, 47, 47, 60, 60, 61, 61, 70, 70, 79, 79, 81, 81, 81, 81, 84, 84, 101, 101, 111, 111, 111, 111, 119, 119, 135, 135, 144, 144, 149, 149, 159, 159, 161, 161, 171, 171, 172, 172, 183, 183, 187, 187, 202, 202, 205, 205, 214, 214, 222, 222, 225, 225, 226, 226, 226, 226, 242, 242, 246, 246, 248, 248, 256, 256, 261, 261, 270, 270, 278, 278, 282, 282, 288, 288, 295, 295, 297, 297, 300, 300, 302, 302, 315, 315, 316, 316, 319, 319, 341, 341, 343, 343], "q = (1/2, 1/2, 0)": [42, 42, 42, 42, 50, 50, 50, 50, 65, 65, 65, 65, 84, 84, 84, 84, 87, 87, 87, 87, 98, 98, 98, 98, 123, 123, 123, 123, 135, 135, 135, 135, 153, 153, 153, 153, 161, 161, 161, 161, 182, 182, 182, 182, 210, 210, 210, 210, 216, 216, 216, 216, 229, 229, 229, 229, 236, 236, 236, 236, 241, 241, 241, 241, 250, 250, 250, 250, 264, 264, 264, 264, 268, 268, 268, 268, 276, 276, 276, 276, 292, 292, 292, 292, 310, 310, 310, 310, 329, 329, 329, 329, 342, 342, 342, 342], "q = (1/2, 1/2, 1/2)": [45, 45, 45, 45, 48, 48, 48, 48, 65, 65, 65, 65, 81, 81, 81, 81, 91, 91, 91, 91, 99, 99, 99, 99, 126, 126, 126, 126, 143, 143, 143, 143, 150, 150, 150, 150, 163, 163, 163, 163, 179, 179, 179, 179, 194, 194, 194, 194, 218, 218, 218, 218, 226, 226, 226, 226, 233, 233, 233, 233, 244, 244, 244, 244, 248, 248, 248, 248, 264, 264, 264, 264, 272, 272, 272, 272, 281, 281, 281, 281, 292, 292, 292, 292, 312, 312, 312, 312, 328, 328, 328, 328, 341, 341, 341, 341]}, "dispersion_cm-1": {"(ζ, 0, 0)": {"ζ = 0": [-13, 0, 0, 0, 39, 39, 41, 57, 59, 63, 66, 67, 71, 76, 77, 81, 82, "…", 324, 335, 343, 344, 344], "ζ = 1/4*": [14, 20, 21, 26, 40, 43, 46, 55, 59, 64, 64, 66, 72, 73, 77, "…", 323, 337, 343, 343, 344], "ζ = 1/2": [26, 26, 30, 30, 51, 51, 51, 51, 59, 59, 65, 65, 71, 71, 75, 75, 80, 80, 92, 92, 99, 99, 105, 105, 107, 107, 117, 117, 132, 132, "…", 314, 314, 316, 316, 322, 322, 341, 341, 344, 344]}, "(0, ζ, 0)": {"ζ = 0": [-13, 0, 0, 0, 39, 39, 41, 57, 59, 63, 66, 67, 71, 76, 77, 81, 82, "…", 324, 335, 343, 344, 344], "ζ = 1/4*": [28, 28, 28, 36, 42, 48, 49, 57, 60, 63, 65, 66, 74, 79, 82, "…", 328, 336, 342, 343, 343], "ζ = 1/2": [36, 36, 48, 48, 52, 52, 52, 52, 58, 58, 76, 76, 83, 83, 84, 84, 85, 85, 87, 87, 92, 92, 100, 100, 115, 115, 126, 126, 133, 133, "…", 314, 314, 328, 328, 330, 330, 339, 339, 343, 343]}, "(0, 0, ζ)": {"ζ = 0": [-13, 0, 0, 0, 39, 39, 41, 57, 59, 63, 66, 67, 71, 76, 77, 81, 82, "…", 324, 335, 343, 344, 344], "ζ = 1/4*": [18, 18, 30, 36, 37, 43, 53, 56, 59, 62, 69, 71, 72, 74, 75, "…", 322, 335, 340, 345, 345], "ζ = 1/2": [27, 27, 30, 30, 52, 52, 61, 61, 61, 61, 70, 70, 77, 77, 79, 79, 83, 83, 93, 93, 99, 99, 109, 109, 113, 113, 117, 117, 135, 135, "…", 314, 314, 315, 315, 320, 320, 336, 336, 345, 345]}}, "density_of_states": {"bin_width_cm-1": 20, "percent_of_modes": [0, 3, 6, 6, 8, 4, 4, 6, 5, 4, 6, 10, 7, 9, 7, 5, 4, 3], "percent_imaginary": "<0.1"}, "mean_frequency_cm-1": null, "zero_point_energy_meV_per_atom": null, "vibrational_entropy_J_per_K_mol_atoms": null, "isochoric_heat_capacity_J_per_K_mol_atoms": null}, "ground_state": {"method": "r²SCAN", "program": "our DFT code", "energy_above_hull_meV_per_atom": 50, "magnetic_order": "ferromagnetic"}, "notes_on_the_results": {"notes": ["It isn't settled whether any mode is imaginary. The lowest calculated mode is 13i cm⁻¹ at Γ. That mode's stiffness is within the calculation's noise of zero. It has 90% of its kinetic energy on U. U moves furthest.", "The sums over the modes don't count as values, since they need every mode to be real, which is in doubt. With every imaginary mode taken as a real one of the same size, the sums over the zone give a mean frequency of 193 cm⁻¹, a zero-point energy of 35.9 meV per atom, and at 298 K an entropy of 31.7 and a heat capacity of 22.9 J/(K·mol of atoms).", "It's calculated as a metal, without LO–TO splitting, so if the real crystal has a gap, the top of each band of modes may be too low.", "The forces are those of its calculated ferromagnetic order at 0 K.", "The remaining notes are on the crystal's structure and ground state.", "Spin–orbit coupling takes the ground state's density of states at the Fermi level from 0.23 to 0.37 per eV per atom."]}, "run_times": {"this_property": ["Our DFT code, r²SCAN single point, 87 runs (spin-polarised): from 16 min (32 atoms, 64 k-points) to 3.3 h (32 atoms, 192 k-points) on 16 vCPUs, summing to 127 h.", "Our DFT code, r²SCAN single point, 62 runs (spin-polarised): from 13 min (32 atoms, 64 k-points) to 3.3 h (64 atoms, 32 k-points) on 32 vCPUs, summing to 62 h.", "Our DFT code, r²SCAN single point, with its SCF unconverged, 147 runs (spin-polarised): from 12 min (32 atoms, 64 k-points) to 2.3 h (32 atoms, 192 k-points) on 16 vCPUs, summing to 132 h.", "Our DFT code, r²SCAN single point, stopped by an error (32 atoms, 192 k-points, spin-polarised): 85 min on 16 vCPUs (Intel Xeon).", "phonopy, phonon spectrum and thermal properties from given force constants (32 atoms): 2 s on 4 vCPUs (Intel Xeon).", "phonopy, phonon density of states from given force constants (32 atoms): 1 s on 4 vCPUs (Intel Xeon).", "phonopy, phonon dispersion from given force constants (32 atoms): 2 s on 4 vCPUs (AMD EPYC).", "Together these used 6144 vCPU-hours."]}}